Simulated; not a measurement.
{"formula": "FePd6Bi", "space_group": "P4/mmm", "property": "plasma frequency and Fermi velocity", "method": {"name": "r²SCAN", "program": "The DFT code and BoltzTraP2 26.3.1", "known_error": "In our tests on 28 metals, its plasma frequencies missed the measured ones by 13% in the median and were mostly too high, most of all in the magnets Fe and FeSn, at 1.7 and 2.6 times the measured."}, "notes": ["BoltzTraP2 interpolated the bands from 546 irreducible k-points. The sums over the Fermi surface are at 300 K, without spin–orbit coupling. The plasma frequency is Drude's, unscreened. All electrons are taken to have one mean free path λ, which isn't calculated. Correlations that make electrons heavier are left out.", "These are the figures of the magnetic order that is given, and can change much with that order.", "The remaining notes are on the crystal's structure and ground state.", "r²SCAN puts the magnetic metals Cr, Fe and Co too low in energy beside many of their compounds, so one that has been made can seem unstable, most of all where that element is among its competing phases.", "r²SCAN can give a metal moments that are too large, or that the real one lacks, and can choose the wrong order."], "values": {"plasma_frequency_eV": 2.36, "rms_fermi_velocity_1e5_m_per_s": 3.12, "resistivity_times_mean_free_path_1e-16_ohm_m2": 30.6, "lowest_plasma_frequency_eV": 2.11, "highest_plasma_frequency_eV": 2.48, "resistivity_times_mean_free_path_along_best_axis_1e-16_ohm_m2": 26.8, "resistivity_times_mean_free_path_along_worst_axis_1e-16_ohm_m2": 42.4}, "structure": {"cell": {"a": 3.993, "c": 7.934}, "sites": [["Fe", "1a", 0, 0, 0], ["Pd", "1c", 0.5, 0.5, 0], ["Pd", "1d", 0.5, 0.5, 0.5], ["Pd", "4i", 0, 0.5, 0.2317], ["Bi", "1b", 0, 0, 0.5]], "relaxed_in": "r²SCAN", "starting_structure": "a calculated one from the Alexandria database"}, "ground_state": {"method": "r²SCAN", "program": "dft", "energy_above_hull_meV_per_atom": 13, "magnetic_order": "antiferromagnetic"}, "notes_on_the_results": {"notes": ["The plasma frequency is 2.48 eV in the ab plane and 2.11 along c, with a root mean square of 2.36. On their own k-mesh, these sums have 0.35 states per eV and atom at the Fermi level.", "The resistivity times λ is 26.8 × 10⁻¹⁶ Ω m² in the ab plane and 42.4 along c, with a harmonic mean of 30.6."]}, "run_times": {"this_property": ["r²SCAN single point with band energies, 11 runs (16 atoms, 392 k-points, spin-polarised): from 32 s (bands at 40 k-points) to 82 s (bands at 273 k-points) on 16 vCPUs (AMD EPYC), summing to 12 min.", "BoltzTraP2, band interpolation and Boltzmann transport, 4 runs (16 atoms, 24 bands): from 6 s (98 irreducible k-points) to 10 s (546 irreducible k-points) on 4 vCPUs (AMD EPYC), summing to 32 s.", "Together these used 3.1 vCPU-hours."]}}